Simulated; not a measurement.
{"formula": "ZrPt9Zn2", "space_group": "P4/mmm", "property": "optical response and colour of a metal", "method": {"name": "r²SCAN", "program": "dft", "known_error": "In our tests on 21 metals, its reflectance near 633 nm missed the measured one by 4 percentage points in the median, but by 19 to 28 in copper, TiN and AuAl₂, and in an earlier test by 38 in VN."}, "notes": ["The spectrum is that of independent particles, without local fields or spin–orbit coupling. The free electrons' damping isn't calculated, but taken as 0.1 eV. The transitions between bands are smeared by 0.1 eV, and their lifetimes, which would smooth peaks and dips, are left out.", "A reflectance is a flat surface's at normal incidence, and the colour is that of its mirror reflection in daylight. They and ε are means over polarisations. The film is free-standing and has that mean ε, and the sunlight is AM1.5G. The sphere is far smaller than the wavelength, and a value for a range is a mean over photon energy. The dip is the lowest clear local minimum from 390 to 750 nm, and its place is only rough.", "The lowest plasmon is taken as the first energy at which ε₁ rises through zero with an ε₂ under 2, or under 5 if that zero is sharp."], "values": {"unscreened_plasma_energy_of_free_electrons_eV": 4.53, "least_unscreened_plasma_energy_over_polarisations_eV": 3.45, "polarisation_of_plasmon_and_onset": "across c", "lowest_plasmon_eV": null, "interband_onset_eV": null, "reflectance_percent": {"450 nm": 66, "550 nm": 62, "633 nm": 56, "650 nm": 55}, "permittivity_at_633_nm": {"ε1": 12, "ε2": 30}, "dip_in_reflectance": {"wavelength_nm": 740, "reflectance_percent": 52}, "interband_ε2": {"0.5 eV": 52, "0.75 eV": 44, "1 eV": 40, "1.25 eV": 29, "1.5 eV": 23, "2 eV": 31, "3 eV": 17, "5 eV": 8.5}, "colour_CIELAB": {"L*": 83, "a*": -4, "b*": -4, "C*": 6}, "sunlight_absorbed_by_an_opaque_piece_percent": 38, "daylight_through_a_10_nm_film_percent": 11, "width_of_hyperbolic_range_eV": 0.0, "absorption_of_a_small_sphere_in_water_um2_per_um3": {"400 to 700 nm": 9.5, "700 to 1350 nm": 4.8}, "mean_interband_ε2_from_800_to_2500_nm": 37}, "structure": {"cell": {"a": 3.951, "c": 11.729}, "sites": [["Zr", "1a", 0, 0, 0], ["Pt", "1c", 0.5, 0.5, 0], ["Pt", "2e", 0, 0.5, 0.5], ["Pt", "2h", 0.5, 0.5, 0.3362], ["Pt", "4i", 0, 0.5, 0.1723], ["Zn", "2g", 0, 0, 0.3411]], "relaxed_in": "r²SCAN", "starting_structure": "a calculated one from the Alexandria database"}, "ground_state": {"method": "r²SCAN", "program": "dft", "energy_above_hull_meV_per_atom": 6, "magnetic_order": "none"}, "notes_on_the_results": {"notes": ["The free electrons' plasma energy is 4.53 eV (5.0 across c and 3.4 along c). The plasmon is given for light polarised across c, where the crystal conducts best. That polarisation's ε₁ first rises through zero at 1.37 eV, but with an ε₂ of 24 that is too damped to count as a plasmon. That polarisation has no plasmon up to 24 eV.", "Up to 8 eV, the mean ε₂ of the transitions between bands has a local peak of 40 at 2.4 eV. For light polarised across c, the ε₂ of the transitions between bands is already over 1 at 0.3 eV, the lowest energy that is looked at, so no onset is given.", "The absorption of a small sphere of it in water has no strong, clear peak between 0.5 and 5 eV, but rises to 64 μm² per μm³ by 5 eV. The sphere's plasmon needs ε₁ near −3.5 and a small ε₂.", "From 1.38 eV to 1.50 eV, ε₁ is negative for one polarisation and positive for another, and that is the widest of several such stretches. But to count as hyperbolic it has to be larger in size than ε₂ in both, and no such range is 0.05 eV wide. Within that stretch it comes nearest at 1.42 eV, where ε is 2.1 + 23i across c and −2.4 + 27i along c."]}, "run_times": {"this_property": ["r²SCAN single point with independent-particle optics (12 atoms, 324 k-points, 162-point k-mesh for the optics, 207 bands, k·p interpolation between the k-points): 2.5 min on 4 vCPUs (AMD EPYC)."]}}